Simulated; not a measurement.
{"formula": "BiScSe2", "space_group": "R-3m", "property": "orbital make-up of the electronic states", "method": {"name": "r²SCAN+rVV10, with Löwdin's projections of the states", "program": "our DFT code", "known_error": "In our tests on 61 crystals, our DFT code and VASP agreed within 0.05 eV on a centre and 1 point on a share nine times in ten, but another choice of orbitals often changes a share by 10 to 60% of itself, and typically moves a centre by 0.1 eV, or by 0.3 for an early metal's d and 0.7 for a metal's p."}, "notes": ["Our DFT code projects the states on free atoms' orbitals, made orthogonal by Löwdin's method, and our own script averages over energy, so counts and shares are approximate.", "A shell's centre is the mean energy of the middle 80% of its filled states, over all its element's atoms, and its marks are the means around their 10% and 90% points. Its count includes its share of the bonds, so a formally empty shell has one too.", "Energies are from the Fermi level, and states are counted down to −17 eV. A shell may have gaps between its marks, so its centre is a mean and needn't be a level. Weight in a distant band can pull a mark far out, and the centre too.", "Densities of states are of both spins, and are converged to about 5%, except beside narrow peaks and in dips. Those at the Fermi level are averaged over about 0.1 eV, so beside a steep edge they take in its tail.", "The rest of the states lies in shells that aren't named, such as most elements' outer s, or in no orbital, as between the atoms. Most metals' empty p shells aren't projected on, so their neighbours' counts and shares take in part of that weight.", "The d shell of Sc is wide enough to take in part of the neighbours' states, so its weight in the filled states and at the Fermi level can be too high.", "These states are calculated without spin–orbit coupling, which would split Bi 6p and Se 4p."], "values": {"filled_shells": {"Bi 6s": {"electrons_per_atom": 2.0, "centre_eV": -10.81, "lower_mark_eV": -12.8, "upper_mark_eV": -7.0}, "Bi 6p": {"electrons_per_atom": 2.7, "centre_eV": -2.66, "lower_mark_eV": null, "upper_mark_eV": -0.6}, "Sc 3d": {"electrons_per_atom": 1.7, "centre_eV": null, "lower_mark_eV": null, "upper_mark_eV": -1.8}, "Se 4p": {"electrons_per_atom": 4.7, "centre_eV": -2.95, "lower_mark_eV": -4.6, "upper_mark_eV": -1.5}}, "states_at_the_fermi_level_per_eV_per_atom": 0.15, "mean_states_per_eV_per_atom_in_ranges_from_the_fermi_level": {"−1.5 to 0 eV": 0.29, "−0.3 to 0 eV": 0.15, "0 to 0.3 eV": 0.15, "0 to 1.5 eV": 0.39}, "shares_at_the_fermi_level_percent": {"Bi 6p": 82, "Se 4p": 7, "Sc 3d": 5, "Bi 6s": 3, "the rest": 3}, "states_at_the_fermi_level_per_eV_per_atom_of_its_element": {"Bi 6s": 0.018, "Bi 6p": 0.5, "Sc 3d": 0.029, "Se 4p": 0.02}}, "structure": {"cell": {"a": 3.775, "c": 26.456}, "sites": [["Bi", "3a", 0, 0, 0], ["Sc", "3b", 0, 0, 0.5], ["Se", "6c", 0, 0, 0.1086]], "relaxed_in": "r²SCAN+rVV10", "starting_structure": "a calculated one from the Alexandria database"}, "ground_state": {"method": "r²SCAN+rVV10", "program": "our DFT code", "energy_above_hull_meV_per_atom": 96, "magnetic_order": "none"}, "notes_on_the_results": {"notes": ["Part of Sc 3d lies far down, among the s bands, which pull its lower mark down to −9.3 eV, and can pull its centre too, which comes out at −3.12 eV, so neither is given as a value.", "Part of Bi 6p lies far down, among the s bands, which pull its lower mark down to −6.9 eV, so that isn't given as a value.", "Within 1.5 eV of the Fermi level the density of states, per eV and atom and averaged over about 0.1 eV, is highest (0.82) at the upper end of that range. Within 1.5 eV of the Fermi level it is lowest (0.15) at the Fermi level."]}, "run_times": {"this_property": ["Our DFT code, r²SCAN+rVV10 single point with density of states (4 atoms, 11×11×11 k-mesh, 20×20×20 k-mesh for the density of states): 17 s on 16 vCPUs (AMD EPYC)."]}}